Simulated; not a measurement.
{"property": "binding energies and charge levels of a defect pair", "host": "wurtzite GaN", "formula": "GaN", "space_group": "P6_3mc", "defect": "Be on a site of Ga next to an interstitial F", "symbol": "Be_Ga–F_i", "method": "The defects' values and the gaps are calculated by DFT, and not measured. The main ones are the hybrid HSE06's, with r²SCAN's beside them where those were obtained. The program is the DFT code, a plane-wave PAW code, at 420 eV, with one mean-value k-point in each supercell. In every functional the cell is held at r²SCAN's lattice, and the host's sites and the distances between them are r²SCAN's. At each charge r²SCAN relaxed many starts in the small cell (sites, bonds made or broken, spins and random moves), and the best of those in the main cell. HSE06 then relaxed the best few at the charges that might be stable, with further starts where a carrier might settle on one atom. Charged cells have Kumagai and Oba's correction (Phys. Rev. B 89, 195205), by our own code, with the static permittivity. Band edges are the perfect crystal's in the same functional, a hybrid's from a coarse mesh plus r²SCAN's change to a fine one, and they aren't shifted to the measured gap. As a check of the size, r²SCAN's lowest structures were relaxed again in the large cell. There is no spin–orbit coupling, dispersion term or vibrational energy. Each run's spin is collinear and fixed. Open shells with no net spin were tried only on dangling bonds in a covalent crystal, or where some moments had turned over by themselves. Holes on separate anions were mostly tried only with parallel spins, so their net spin is undecided.", "known_error": "Against 60 measured levels of pairs, most of them in Si and none a deep one in an oxide, this method's HSE06 missed by 0.09 eV on average and by at most 0.42, so close levels or spins may be in the wrong order, and 14 of the 60 came out metastable or at or beyond a band's edge. Against 18 measured binding energies HSE06 missed by 0.21 eV on average and by at most 0.74, nearly always binding too strongly. Other functionals' values weren't checked against measurements. Levels in wide-gap oxides and nitrides are probably less sure, since they move with the share of exact exchange. The large cell moved about 95% of r²SCAN's levels and bindings by 0.09 eV or less, though it tends to move a layered host's further. Searching 61 defects again, with three times the random moves, found a lower state in HSE06 for 5 of them, by 0.2 to 0.5 eV, and at 7 of 183 stable charges.", "definitions": "The two parts are nearest neighbours of their kinds of site, and an interstitial lies beside its partner or on an atom beside it. A binding energy is the separate parts' energy less the pair's, so it's positive where they attract. At a fixed charge the parts share it in the cheapest way that their counted states allow, which may leave a hole (h⁺) or an electron (e⁻) to the crystal. At a given Fermi level each has its own stable charge, and electrons come and go at that level. A neutral defect is the lowest of its neutral state and its charged ones with their carriers given to the crystal, at the band's edge or self-trapped. Each charge has the lowest sites, shape and spin that were found for it, so a level may join states on unlike sites. Levels are thermodynamic. Stable charges, structures and unlabelled values are HSE06's. A level at or just beyond an edge is of a localised state, and may lie inside the real gap, above all where HSE06's is too narrow. Another functional's values are for the same charges, from its own valence band, and may lie outside its own gap. They're left out where no such state was obtained in it, or its lowest isn't counted. A state isn't counted if a carrier has over 30% of its weight spread on the far half of the atoms, so shallow, hydrogen-like levels are missing, and such a donor or acceptor shows as charged across the gap. Nor is one in which the host breaks down at an extreme charge, by joining its anions with more holes than the parts bring or by further atoms leaving their sites, though most that have a milder charge's shape do count, as do most pairs with v_O at +2. Such states weren't searched in full. A state's energy is its cell's less the perfect cell's, with its electrons exchanged at the valence band's top and no reservoir for its atoms. Its nearest atoms are in Å from its middle. An atom's moment is the spin in its share of the cell, which can be a neighbour's dangling bond's. A small v is a vacancy.", "notes_with_values_in_HSE06_unless_they_name_another_method": ["Some of these results are doubtful; see the notes after them."], "band_gap_eV": {"HSE06": 3.2, "r2SCAN": 2.35}, "binding_energies": {"at_fixed_charge": [{"reaction": "Be_Ga(0) + F_i(+1) → Be_Ga–F_i(+1)", "binding_eV": {"HSE06": 1.55, "r2SCAN": 1.53}}, {"reaction": "Be_Ga(-1) + F_i(+1) → Be_Ga–F_i(0)", "binding_eV": {"HSE06": 1.8, "r2SCAN": 1.78, "r2SCAN_in_the_large_cell": 1.78}}, {"reaction": "Be_Ga(-1) + F_i(0) → Be_Ga–F_i(-1)", "binding_eV": {"HSE06": 0.97, "r2SCAN": 0.92, "r2SCAN_in_the_large_cell": 0.92}}, {"reaction": "Be_Ga(-1) + F_i(-1) → Be_Ga–F_i(-2)", "binding_eV": {"HSE06": -0.55, "r2SCAN": -0.61, "r2SCAN_in_the_large_cell": -0.62}}], "by_fermi_level_in_HSE06": [{"fermi_level": "the valence band's top", "reaction": "Be_Ga(0) + F_i(+1) → Be_Ga–F_i(+1)", "binding_eV": {"HSE06": 1.55}}, {"fermi_level": "mid-gap", "reaction": "Be_Ga(-1) + F_i(-1) → Be_Ga–F_i(0) + 2 e⁻", "binding_eV": {"HSE06": 0.06}}, {"fermi_level": "the conduction band's bottom", "reaction": "Be_Ga(-1) + F_i(-1) → Be_Ga–F_i(-2)", "binding_eV": {"HSE06": -0.55}}], "between_neutral_defects_in_HSE06": {"binding_eV": {"HSE06": 2.17}, "with_their_carriers_in_the_crystal": []}}, "stable_charges_in_HSE06": [1, 0, -1, -2], "charge_transition_levels": [{"transition": "(+1/0)", "above_valence_band_eV": {"HSE06": 0.16, "r2SCAN": -0.34, "r2SCAN_in_the_large_cell": -0.34}, "below_conduction_band_in_HSE06_eV": 3.04}, {"transition": "(0/-1)", "above_valence_band_eV": {"HSE06": 1.61, "r2SCAN": 0.91, "r2SCAN_in_the_large_cell": 0.91}, "below_conduction_band_in_HSE06_eV": 1.59}, {"transition": "(-1/-2)", "above_valence_band_eV": {"HSE06": 2.19, "r2SCAN": 1.69, "r2SCAN_in_the_large_cell": 1.69}, "below_conduction_band_in_HSE06_eV": 1.0}], "parts_alone": {"Be_Ga": {"stable_charges_in_HSE06": [0, -1], "charge_transition_levels": [{"transition": "(0/-1)", "above_valence_band_eV": {"HSE06": 0.41, "r2SCAN": -0.09}, "below_conduction_band_in_HSE06_eV": 2.79}]}, "F_i": {"stable_charges_in_HSE06": [1, -1], "charge_transition_levels": [{"transition": "(+1/-1)", "above_valence_band_eV": {"HSE06": 0.73, "r2SCAN": 0.1, "r2SCAN_in_the_large_cell": 0.1}, "below_conduction_band_in_HSE06_eV": 2.47}], "levels_of_metastable_charges_between": [{"transition": "(+1/0)", "above_valence_band_eV": {"HSE06": 0.78, "r2SCAN": 0.05, "r2SCAN_in_the_large_cell": 0.05}, "below_conduction_band_in_HSE06_eV": 2.42}, {"transition": "(0/-1)", "above_valence_band_eV": {"HSE06": 0.67, "r2SCAN": 0.16, "r2SCAN_in_the_large_cell": 0.14}, "below_conduction_band_in_HSE06_eV": 2.52}]}}, "states": [{"method": "HSE06", "charge": 1, "stable_for_fermi_levels_eV": [0.0, 0.16], "net_spin_μB": 1, "structure": "One F lies 0.96 Å from a 4-fold site of Ga, with 1 N at 1.51 Å and 1 Be at 1.58 Å. One Be lies 0.68 Å from a 4-fold site of Ga, with 1 F at 1.58 Å and 2 N at 1.61 Å. Those two atoms are 1.58 Å apart. Its largest moments, in μB, are 0.82 on N.", "energy_eV": {"HSE06": 2886.061}, "of_which_Kumagai_Oba_correction_eV": 0.13, "nearest_atoms": ["F 0.64 -0.37 0.28", "Be -0.64 0.37 -0.28", "N 1.72 -0.99 -0.57", "N -1.80 -0.72 -0.51", "N -0.27 1.92 -0.51", "N -0.20 0.12 2.46", "Ga 1.47 -2.81 0.18", "Ga 3.17 0.13 0.18", "Ga 1.46 -0.84 2.78"], "next_state_found": {"method": "HSE06", "higher_by_eV": {"HSE06": 0.03}, "net_spin_μB": 1, "structure": "One F lies 0.97 Å from a 4-fold site of Ga, with 1 N at 1.51 Å and 1 Be at 1.58 Å. One Be lies 0.66 Å from a 4-fold site of Ga, with 1 F at 1.58 Å and 2 N at 1.61 Å. Those two atoms are 1.58 Å apart. Its largest moments, in μB, are 0.83 on N."}}, {"method": "HSE06", "charge": 0, "stable_for_fermi_levels_eV": [0.16, 1.61], "net_spin_μB": 0, "structure": "One Be lies 0.49 Å from a 4-fold site of Ga, with 1 F at 1.62 Å and 3 N at 1.73 to 1.79 Å. One F lies 0.99 Å from a 4-fold site of N, with 1 N at 1.48 Å and 1 Be at 1.62 Å. Those two atoms are 1.62 Å apart.", "energy_eV": {"HSE06": 2886.221}, "of_which_Kumagai_Oba_correction_eV": 0, "nearest_atoms": ["Be 0.51 -0.54 0.34", "F -0.51 0.54 -0.34", "N -1.92 0.85 -0.64", "N 0.17 -2.06 -0.40", "N 0.18 -0.35 2.04", "N 1.77 0.50 -0.40", "Ga -1.58 2.64 0.18", "Ga -1.57 0.66 -2.60"], "next_state_found": {"method": "HSE06", "higher_by_eV": {"HSE06": 0.02}, "net_spin_μB": 0, "structure": "One F lies 0.99 Å from a 4-fold site of N, with 1 N at 1.46 Å and 1 Be at 1.63 Å. One Be lies 0.53 Å from a 4-fold site of Ga, with 1 F at 1.63 Å and 3 N at 1.73 to 1.79 Å. Those two atoms are 1.63 Å apart."}}, {"method": "HSE06", "charge": -1, "stable_for_fermi_levels_eV": [1.61, 2.19], "net_spin_μB": 1, "structure": "One Be lies 0.42 Å from a 4-fold site of Ga, with 1 F at 1.53 Å and 3 N at 1.80 to 1.82 Å. One F lies between the sites, with 1 Be at 1.53 Å, 5 N at 2.06 to 2.65 Å and 4 Ga at 2.39 to 2.53 Å. Those two atoms are 1.53 Å apart. Its largest moments, in μB, are 0.76 on N and 0.10 on F.", "energy_eV": {"HSE06": 2887.827}, "of_which_Kumagai_Oba_correction_eV": 0.204, "nearest_atoms": ["Be 0.00 -0.38 -0.66", "F 0.00 0.38 0.66", "N 1.59 0.36 -1.06", "N -1.59 0.36 -1.06", "N 0.00 -2.19 -0.88", "N 0.00 -0.64 2.45", "Ga -1.62 0.40 2.42", "Ga 1.62 0.40 2.42", "Ga 1.56 2.13 -0.28", "Ga -1.57 2.13 -0.28", "N -1.61 2.21 1.70", "N 1.61 2.22 1.71"]}, {"method": "HSE06", "charge": -2, "stable_for_fermi_levels_eV": [2.19, 3.2], "net_spin_μB": 0, "structure": "One Be lies 0.42 Å from a 4-fold site of Ga, with 1 F at 1.53 Å and 3 N at 1.80 to 1.84 Å. One F lies between the sites, with 1 Be at 1.53 Å, 5 N at 2.31 to 2.59 Å and 4 Ga at 2.38 to 2.40 Å. Those two atoms are 1.53 Å apart. Of the host's other atoms, these have drawn together: Ga–N from 3.23 to 2.05 Å.", "energy_eV": {"HSE06": 2890.019}, "of_which_Kumagai_Oba_correction_eV": 0.728, "nearest_atoms": ["Be 0.00 -0.43 -0.63", "F 0.00 0.43 0.63", "N 1.61 0.27 -1.06", "N -1.61 0.26 -1.06", "N 0.00 -2.26 -0.87", "N 0.00 -0.70 2.64", "Ga -1.57 0.30 2.41", "Ga 1.58 0.30 2.41", "Ga 1.56 2.03 -0.26", "Ga -1.56 2.03 -0.26", "N -1.62 2.14 1.71", "N 1.62 2.14 1.72"], "next_state_found": {"method": "HSE06", "higher_by_eV": {"HSE06": 0.09}, "net_spin_μB": 0, "structure": "One F lies between the sites, with 3 Ga at 1.94 to 1.95 Å and 6 N at 2.30 to 2.43 Å. One Be lies on a 4-fold site of Ga, with 4 N at 1.83 to 1.88 Å. Those two atoms are 2.64 Å apart."}}], "search": {"charges_tried": [-4, -3, -2, -1, 0, 1, 2], "r2SCAN_relaxations_in_the_small_cell": 406, "r2SCAN_relaxations_in_the_main_cell": 34, "HSE06_relaxations": 29}, "host_crystal": {"lattice": "relaxed in r²SCAN", "primitive_cell_Å": ["3.1830 0.0000 0.0000", "-1.5915 2.7566 0.0000", "0.0000 0.0000 5.1833"], "atoms_Å": ["Ga 0.0000 1.8377 0.0001", "Ga 1.5915 0.9189 2.5917", "N 0.0000 1.8377 1.9530", "N 1.5915 0.9189 4.5447"], "static_permittivity_in_r2SCAN_xx_yy_zz": [9.6, 9.6, 10.6], "supercells": {"small": {"atoms": 72, "nearest_image_Å": 9.9}, "main": {"atoms": 156, "nearest_image_Å": 12.6, "matrix": [[3, -1, 1], [-2, -3, 2], [1, -2, -2]], "k_point": [0.23, 0.27, 0.25]}, "large": {"atoms": 312, "nearest_image_Å": 16.4}}}, "notes_on_the_results": {"notes_with_values_in_HSE06_unless_they_name_another_method": ["Be_Ga–F_i(+1) is metastable: in r²SCAN the same atoms are 1.35 eV lower as another defect, which isn't counted and wasn't itself searched. There: One N lies between the sites, with 1 N at 1.41 Å and 1 Be at 1.59 Å. One F lies 0.52 Å from a 4-fold site of N, with 3 Ga at 1.96 to 2.10 Å and 1 N at 2.42 Å. One Be lies 0.51 Å from a 4-fold site of Ga, with 3 N at 1.59 to 1.66 Å. Its largest moments, in μB, are 0.70 on N and 0.14 on N.", "In r²SCAN, at some Fermi levels, the atoms of Be_Ga–F_i are lower as another defect of charge +2, which isn't counted. There: One Be lies 0.56 Å from a 4-fold site of Ga, with 3 N at 1.62 to 1.64 Å. One N lies between the sites, with 1 N at 1.27 Å and 1 Be at 1.62 Å. One F lies 0.41 Å from a 4-fold site of N, with 3 Ga at 2.01 to 2.22 Å and 1 N at 2.48 Å.", "In r²SCAN, at some Fermi levels, the atoms of F_i are lower as another defect of charge +2, which isn't counted. There: One N lies between the sites, with 1 N at 1.38 Å and 2 Ga at 1.82 to 2.11 Å. One F lies 0.53 Å from a 4-fold site of N, with 4 Ga at 2.00 to 2.55 Å and 1 N at 2.40 Å. Those two atoms are 2.40 Å apart. Of the host's other atoms, these have drawn apart: N–Ga from 1.95 to 2.65 Å. Its largest moments, in μB, are 0.63 on N and 0.22 on N."]}, "run_times": ["search of many r²SCAN relaxations, four at a time, in the small cell, 11 runs (72 to 73 atoms): 701 to 1,449 s each on 16 vCPUs (AMD EPYC).", "r²SCAN relaxation, in the main cell, 35 runs: 49 to 327 s each on 8 vCPUs (AMD EPYC, Intel Xeon).", "HSE06 band edges, in the primitive cell (4 atoms): 11 s on 32 vCPUs (AMD EPYC).", "r²SCAN band edges, in the primitive cell, 2 runs (4 atoms): 6 to 9 s each on 32 vCPUs (AMD EPYC).", "HSE06 relaxation, in the main cell, 30 runs: 6 to 29 s each on one H100.", "r²SCAN relaxation, in the large cell: 58 s on 32 vCPUs (AMD EPYC).", "r²SCAN relaxation, in the large cell, 4 runs: 6 to 9 s each on one H100."]}